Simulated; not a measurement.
{"formula": "LiLaBiH", "space_group": "P4/nmm", "property": "refractive index and optical absorption", "method": {"name": "r²SCAN by independent particles, moved to HSE06's gap, without excitons, local fields, phonons or spin–orbit coupling", "program": "dft", "known_error": "In our test on PbTe, whose gap spin–orbit coupling nearly closes, this method falsely made it a solar cell of 28% efficiency."}, "notes": ["If p, d or f levels of Bi form a band edge, spin–orbit coupling mixes them, which can brighten a weak or forbidden transition, though not one that parity forbids, and can shrink the spread between polarisations. r²SCAN misplaces the f levels of La, so the transitions from or to them are unreliable.", "The onsets share the error of HSE06's gap. In our tests on 56 compounds of Tl, Pb or Bi, HSE06 without spin–orbit coupling missed the measured gap by 0.5 eV on average, and was usually too wide.", "The remaining notes are on the crystal's structure and ground state.", "The ground state's two gaps alone don't show whether spin–orbit coupling has inverted the bands.", "Without spin–orbit coupling, the gap in r²SCAN of a compound of Pb, Bi or Po can be far wider than the real one, as it is in PbTe and Bi₂Te₃.", "With spin–orbit coupling a gap in r²SCAN is usually too narrow, unless the bands are inverted, so it needn't be nearer the real one than the gap without."], "caution": "Some of these results are doubtful; see the notes after them.", "structure": {"origin_choice": 2, "cell": {"a": 4.439, "c": 8.567}, "sites": [["Li", "2a", 0.75, 0.25, 0], ["La", "2c", 0.25, 0.25, 0.3679], ["Bi", "2c", 0.25, 0.25, 0.7889], ["H", "2b", 0.75, 0.25, 0.5]], "relaxed_in": "r²SCAN", "starting_structure": "a calculated one from the Alexandria database"}, "values": {"refractive_index_at_long_wavelengths": 3.91, "electronic_permittivity": 15.3, "refractive_index_at_589_nm": 4.2, "refractive_index_at_589_nm_by_polarisation": {"across c": 4.3, "along c": 4.02}, "birefringence_at_long_wavelengths": 0.141, "birefringence_at_589_nm": 0.279, "abbe_number": null, "onset_of_direct_absorption_at_1_per_μm_eV": 1.06, "onset_above_band_gap_eV": 0.57, "onset_of_direct_absorption_at_10_per_μm_eV": 1.28, "direct_absorption_at_589_nm_per_μm": 43, "efficiency_of_an_ideal_solar_cell_0.5_μm_thick_by_direct_absorption_percent": 9.6}, "ground_state": {"method": "r²SCAN", "program": "dft", "energy_above_hull_meV_per_atom": 0, "magnetic_order": "none"}, "notes_on_the_results": {"notes": ["Spin–orbit coupling takes much of HSE06's gap, so this spectrum, which lacks it, may be far from the real one.", "Every transition is moved down by 0.02 eV, which makes the least direct gap 0.52 eV, as in HSE06. The band gap in HSE06 is 0.48 eV, and without phonons nothing is absorbed between the two.", "The transition across r²SCAN's least direct gap, at Z, is forbidden or nearly so: its Kane energy 2|p|²/m is under 0.01 eV. The first transition at that point whose mean Kane energy is 1 eV or more lies 1.05 eV higher.", "Direct absorption that is under 1 per μm, but can still matter in a thick piece, begins at the least direct gap of 0.52 eV.", "Some polarisation reaches 1 per μm at 1.04 eV, and at 1.15 eV all of them do, a spread of 0.11 eV. By axis, it is first reached at 1.04 eV across c and 1.15 eV along c.", "Up to 8 eV, the mean ε₂, smoothed by 0.1 eV, has peaks of 18 at 2.5 eV and 7.1 at 6.0 eV.", "Light of 589 nm lies above the direct gap, so the index there is the real part of a complex one, which we haven't tested and which can change fast with the wavelength. The mean index doesn't rise from 656 nm to 486, where it is 4.32 and 3.74, so it has no Abbe number.", "Sunlight (AM1.5G) offers 66.8 mA/cm² above the band gap of 0.48 eV, of which a film 500 nm thick on a mirror, with no reflection at its front, absorbs 47.2. With only the radiative loss of a perfect absorber with that gap, a film's efficiency would be 9.6%.", "Spin–orbit coupling, which is left out, narrows the least direct gap by 0.37 eV, and may move the onsets by as much. A solar cell's efficiency could be far from this one.", "Spin–orbit coupling may invert these bands, which would make this spectrum's edge false."]}, "run_times": {"this_property": ["HSE06 single point with band energies (8 atoms, 108 k-points, bands at 5 k-points): 24 s on 16 vCPUs (Intel Xeon).", "r²SCAN single point with independent-particle optics (8 atoms, 192 k-points, 48-point k-mesh for the optics, 87 bands, k·p interpolation between the k-points): 59 s on 4 vCPUs (Intel Xeon).", "r²SCAN single point with independent-particle optics (8 atoms, 192 k-points, 1 k-point for the optics, 36 empty bands): 19 s on 4 vCPUs (Intel Xeon).", "Together these used 12 vCPU-minutes."]}}